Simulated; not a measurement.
{"formula": "RbKSe2", "space_group": "P-62m", "property": "band gap", "method": {"name": "HSE06, without phonons or spin–orbit coupling, but for the values that name the coupling", "program": "dft", "known_error": "In our tests on 150 semiconductors to which it gave 1 to 4 eV, HSE06 missed the measured gap by 0.3 eV on average, and was up to about 1 eV too narrow in ionic ones."}, "notes": ["The change that spin–orbit coupling makes to the gap is from HSE06 made self-consistent with it.", "In our tests on 16 gaps under 4 eV, HSE06 with the coupling was 0.2 eV narrower than measured on average, and it can be 1 eV narrower in an ionic crystal."], "caution": "The crystal's structure or ground state is in some doubt; see the notes after the results.", "structure": {"cell": {"a": 9.135, "c": 5.992}, "sites": [["Rb", "3f", 0.3149, 0, 0], ["K", "3g", 0.6517, 0, 0.5], ["Se", "2e", 0, 0, 0.3003], ["Se", "4h", "1/3", "2/3", 0.2031]], "relaxed_in": "r²SCAN+rVV10", "starting_structure": "a calculated one from the Open Quantum Materials Database"}, "values": {"band_gap_eV": 1.71, "gap_type": "indirect", "valence_top_at": "Γ", "conduction_bottom_at": "A", "least_direct_gap_eV": 2.24, "least_direct_gap_at": "A", "band_gap_with_spin_orbit_eV": 1.58, "least_direct_gap_with_spin_orbit_eV": 2.13}, "ground_state": {"method": "r²SCAN+rVV10", "program": "dft", "energy_above_hull_meV_per_atom": 22, "band_gap_eV": 1.03, "magnetic_order": "none"}, "notes_on_the_results": {"notes": ["The remaining notes are on the crystal's structure and ground state.", "Another structure of this formula, one from OQMD in space group P-62m too but with its atoms arranged differently, lies 15 meV per atom below the crystal."]}, "run_times": {"this_property": ["HSE06 single point with band energies, 2 runs (12 atoms, bands at 4 k-points): 11 s (12 k-points) and 81 s (45 k-points) on 16 vCPUs.", "r²SCAN+SOC single point with band energies (12 atoms, 36 k-points, with a search for the band edges over many further k-points): 20 s on 16 vCPUs (Intel Xeon).", "HSE06+SOC single point with band energies (12 atoms, 12 k-points, bands at 1 k-point): 75 s on 32 vCPUs (Intel Xeon).", "r²SCAN single point, 2 runs (12 atoms): 13 s (112 k-points) and 20 s (36 k-points) on 4 vCPUs (Intel Xeon).", "r²SCAN single point with band energies (12 atoms, 36 k-points, bands at 45 k-points): 20 s on 16 vCPUs (Intel Xeon).", "r²SCAN single point with band energies, 2 runs (12 atoms, 36 k-points): 11 s (bands at 6 k-points) and 26 s (bands at 12 k-points) on 4 vCPUs (Intel Xeon).", "Together these used 80 vCPU-minutes."]}}